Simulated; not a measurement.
{"formula": "Ca2ScAlS5", "space_group": "Cmc2_1", "property": "electric field gradients and quadrupole couplings", "method": {"name": "r²SCAN", "program": "dft", "known_error": "In our tests on 74 crystals, 83 quadrupole couplings of various elements lay typically 10% from the measured ones, and within 25% four times in five, though small ones can be far off."}, "notes": ["The gradients are for atoms at rest. Vzz is the tensor's principal value of largest size. A coupling is the size of eQVzz/h, for the isotope's tabulated quadrupole moment Q (Stone, IAEA, INDC(NDS)-0833, 2021). A site's number counts its element's sites in the structure's order.", "The remaining notes are on the crystal's structure and ground state.", "The gap in r²SCAN is typically 20 to 30% too narrow, by our tests."], "caution": "Some of these results are doubtful; see the notes after them.", "values": {"sites": {"Ca1": {"Vzz_1e21_V_per_m2": -1.8, "asymmetry": 0.96, "isotope": "43Ca", "quadrupole_coupling_size_MHz": 1.77, "highest_NQR_line_MHz": 0.342}, "Ca2": {"Vzz_1e21_V_per_m2": -1.15, "asymmetry": 0.58, "isotope": "43Ca", "quadrupole_coupling_size_MHz": 1.14, "highest_NQR_line_MHz": 0.235}, "Sc": {"Vzz_1e21_V_per_m2": 0.58, "asymmetry": 0.12, "isotope": "45Sc", "quadrupole_coupling_size_MHz": 3.1, "highest_NQR_line_MHz": 0.664}, "Al": {"Vzz_1e21_V_per_m2": -1.64, "asymmetry": 0.79, "Vzz_axis": "towards a neighbouring S", "isotope": "27Al", "quadrupole_coupling_size_MHz": 5.82, "highest_NQR_line_MHz": 1.59}, "S1": {"Vzz_1e21_V_per_m2": 5.85, "asymmetry": 0.27, "isotope": "33S", "quadrupole_coupling_size_MHz": 9.82, "highest_NQR_line_MHz": 4.97}, "S2": {"Vzz_1e21_V_per_m2": -1.64, "asymmetry": 0.53, "isotope": "33S", "quadrupole_coupling_size_MHz": 2.75, "highest_NQR_line_MHz": 1.44}, "S3": {"Vzz_1e21_V_per_m2": 2.56, "asymmetry": 0.05, "isotope": "33S", "quadrupole_coupling_size_MHz": 4.29, "highest_NQR_line_MHz": 2.15}, "S4": {"Vzz_1e21_V_per_m2": 2.09, "asymmetry": 0.14, "isotope": "33S", "quadrupole_coupling_size_MHz": 3.5, "highest_NQR_line_MHz": 1.76}, "S5": {"Vzz_1e21_V_per_m2": 3.94, "asymmetry": 0.34, "isotope": "33S", "quadrupole_coupling_size_MHz": 6.61, "highest_NQR_line_MHz": 3.37}}}, "structure": {"cell": {"a": 3.767, "b": 16.714, "c": 12.063}, "sites": [["Ca", "4a", 0, 0.1108, 0], ["Ca", "4a", 0, 0.131, 0.3512], ["Sc", "4a", 0, 0.2111, 0.6424], ["Al", "4a", 0, 0.4412, 0.2402], ["S", "4a", 0, 0.0476, 0.6347], ["S", "4a", 0, 0.2879, 0.9995], ["S", "4a", 0, 0.311, 0.2926], ["S", "4a", 0, 0.3583, 0.6694], ["S", "4a", 0, 0.4973, 0.9006]], "relaxed_in": "r²SCAN", "starting_structure": "a calculated one from the Alexandria database"}, "ground_state": {"method": "r²SCAN", "program": "dft", "energy_above_hull_meV_per_atom": 28, "magnetic_order": "none"}, "notes_on_the_results": {"notes": ["By Löwdin's projections, Al's p orbital along the axis of Vzz holds 0.58 electrons, and the two across it 0.55 each on average. These counts move charge from anions to cations, so they compare only between sites with like neighbours, and to about 0.03 electron. In our tests an imbalance of under 0.2 electron followed the gradient poorly.", "Where the asymmetry is near 1, Vzz's sign and axis say little."]}, "run_times": {"this_property": ["r²SCAN single point with electric field gradients (18 atoms, 120 k-points): 23 s on 4 vCPUs (AMD EPYC).", "r²SCAN single point (18 atoms, 120 k-points): 30 s on 4 vCPUs (AMD EPYC).", "Together these used 3.5 vCPU-minutes."]}}